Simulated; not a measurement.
{"formula": "CdZnSi2As4", "space_group": "I-4", "property": "band gap", "method": {"name": "HSE06, without phonons or spin–orbit coupling, but for the values that name the coupling", "program": "dft", "known_error": "In our tests on 150 semiconductors to which it gave 1 to 4 eV, HSE06 missed the measured gap by 0.3 eV on average, and was up to about 1 eV too narrow in ionic ones."}, "notes": ["In our tests on 16 gaps under 4 eV, HSE06 with the coupling was 0.2 eV narrower than measured on average, and it can be 1 eV narrower in an ionic crystal."], "structure": {"cell": {"a": 5.753, "c": 10.969}, "sites": [["Cd", "2a", 0, 0, 0], ["Zn", "2c", 0, 0.5, 0.25], ["Si", "2b", 0, 0, 0.5], ["Si", "2d", 0, 0.5, 0.75], ["As", "8g", 0.2232, 0.2391, 0.63]], "relaxed_in": "r²SCAN", "starting_structure": "a calculated one from the Open Quantum Materials Database"}, "values": {"band_gap_eV": 1.69, "gap_type": "direct", "valence_top_at": "Γ", "conduction_bottom_at": "Γ", "least_direct_gap_eV": 1.69, "band_gap_with_spin_orbit_eV": 1.63}, "ground_state": {"method": "r²SCAN", "program": "dft", "energy_above_hull_meV_per_atom": 12, "band_gap_eV": 1.3, "magnetic_order": "none"}, "notes_on_the_results": {"notes": ["The gap with spin–orbit coupling is HSE06's, less the 0.06 eV that the coupling takes from the gap in r²SCAN on this structure."]}, "run_times": {"this_property": ["HSE06 single point with band energies (8 atoms, 75 k-points, bands at 4 k-points): 75 s on 16 vCPUs (Intel Xeon).", "r²SCAN+SOC single point with band energies (8 atoms, 4×4×4 k-mesh, with a search for the band edges): 93 s on 16 vCPUs (Intel Xeon).", "Together these used 45 vCPU-minutes.", "Of these, the runs added for a study of the band edges with spin–orbit coupling used 25 vCPU-minutes."]}}